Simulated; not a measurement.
{"formula": "Ba3Nb2O2(PO4)4", "space_group": "P-1", "property": "Seebeck coefficient against doping and temperature", "of": {"carriers": "electrons"}, "method": {"name": "Boltzmann equation at a constant relaxation time, on HSE06's bands with spin–orbit coupling, as our own script fitted them to its levels and r²SCAN's", "program": "The DFT code and BoltzTraP2 26.3.1", "known_error": "In our only tests with gaps over 1 eV in r²SCAN, on three oxides and TiCoSb, whose gaps reach 2.2 eV, it fell short of all 14 measured coefficients, typically by a third. Our checks add no k-points between the lines that a note describes, so a value can occasionally be off by several times what they show, above all where many bands cross near an edge, as in a supercell."}, "notes": ["Each mass is that of one parabolic band with as many electrons and the same conductivity or Seebeck coefficient.", "While one sign of carrier conducts, the coefficient depends on how the relaxation time changes with energy, and not on its length. The second set of values has scattering in proportion to the density of states, which in doped crystals missed measurements by more, nearly always falling short, and sometimes had the wrong sign.", "The highest power factor is sought among the dopings of 10¹⁷ to 10²¹ per cm³ that give the coefficient the carriers' own sign, and leave the Fermi level within 0.5 eV of the gap.", "Doping only moves the Fermi level in the static crystal's bands, which is crude at 10²¹ per cm³. Phonon drag and polarons are left out, and whether the crystal can be so doped or so heated isn't calculated.", "The remaining notes are on the crystal's structure and ground state.", "In a wide-gap oxide of Ti, V, Nb, Ta, Mo or W, the gap in r²SCAN is typically 0 to 15% below the measured edge of absorption, by our tests."], "caution": "Some of these results are doubtful; see the notes after them.", "structure": {"cell": {"a": 4.943, "b": 8.986, "c": 9.564, "alpha": 87.42, "beta": 79.97, "gamma": 78.92}, "sites": [["Ba", "1a", 0, 0, 0], ["Ba", "2i", 0.5056, 0.7706, 0.4067], ["Nb", "2i", 0.2339, 0.6162, 0.7714], ["P", "2i", 0.2034, 0.6306, 0.1396], ["P", "2i", 0.3188, 0.1232, 0.2793], ["O", "2i", 0.034, 0.7525, 0.2406], ["O", "2i", 0.0462, 0.1871, 0.2169], ["O", "2i", 0.0652, 0.4902, 0.1396], ["O", "2i", 0.249, 0.0676, 0.4304], ["O", "2i", 0.232, 0.5691, 0.5956], ["O", "2i", 0.2558, 0.6919, 0.9878], ["O", "2i", 0.4677, 0.2608, 0.2865], ["O", "2i", 0.4881, 0.5718, 0.1913], ["O", "2i", 0.4935, 0.0011, 0.1797]], "relaxed_in": "r²SCAN", "starting_structure": "a measured one from the Crystallography Open Database"}, "values": {"net_doping_per_cm3": [1e+18, 1e+19, 1e+20, 1e+21], "seebeck_coefficient_microvolt_per_K": {"300 K": [-758, -559, -360, -155], "600 K": [-775, -577, -378, -171], "900 K": [-781, -583, -384, -177]}, "seebeck_coefficient_with_scattering_by_density_of_states_microvolt_per_K": {"300 K": [-766, -568, -369, -162], "600 K": [-778, -579, -380, -172], "900 K": [-782, -583, -384, -177]}, "seebeck_coefficient_by_axis_microvolt_per_K": {"best conducting": {"300 K": [-757, -559, -360, -153], "600 K": [-773, -574, -375, -168], "900 K": [-778, -580, -381, -174]}, "second": {"300 K": [-774, -576, -378, -188], "600 K": [-815, -616, -418, -216], "900 K": [-814, -616, -417, -212]}, "third": {"300 K": [null, null, null, null], "600 K": [null, null, null, null], "900 K": [null, null, null, null]}}, "conductivity_over_relaxation_time_1e18_per_ohm_m_s": {"300 K": [0.0025, 0.025, 0.25, 2.3], "600 K": [0.0016, 0.016, 0.16, 1.4], "900 K": [0.0011, 0.011, 0.11, 1.0]}, "conductivity_over_relaxation_time_by_axis_1e18_per_ohm_m_s": {"best conducting": {"300 K": [0.0071, 0.071, 0.7, 6.5], "600 K": [0.0045, 0.045, 0.45, 4.0], "900 K": [0.0031, 0.031, 0.31, 2.8]}, "second": {"300 K": [0.00037, 0.0037, 0.037, 0.34], "600 K": [0.00031, 0.0031, 0.031, 0.3], "900 K": [0.00026, 0.0026, 0.026, 0.25]}, "third": {"300 K": [null, null, null, null], "600 K": [null, null, null, null], "900 K": [null, null, null, null]}}, "fermi_level_above_the_conduction_band_bottom_eV": {"300 K": [-0.19, -0.13, -0.07, 0.0], "600 K": [-0.41, -0.29, -0.17, -0.04], "900 K": [-0.64, -0.46, -0.28, -0.09]}, "conductivity_mass_in_electron_masses": {"300 K": [11, 11, 11, 12], "600 K": [17, 17, 18, 20], "900 K": [25, 25, 25, 28]}, "seebeck_mass_in_electron_masses": {"300 K": [7.8, 7.7, 7.6, 6.4], "600 K": [4.4, 4.4, 4.4, 3.7], "900 K": [3.1, 3.1, 3.1, 2.6]}, "highest_power_factor_over_relaxation_time_1e10_W_per_m_K2_s": {"300 K": 5.8, "600 K": 4.4, "900 K": 3.3}, "doping_at_that_power_factor_per_cm3": {"300 K": 6e+20, "600 K": 7e+20, "900 K": 8e+20}, "seebeck_coefficient_at_that_power_factor_microvolt_per_K": {"300 K": -197, "600 K": -204, "900 K": -202}, "gap_of_these_bands_eV": 4.9}, "ground_state": {"method": "r²SCAN", "program": "dft", "energy_above_hull_meV_per_atom": 0, "magnetic_order": "none"}, "notes_on_the_results": {"notes": ["The electrons are so heavy that they may hop rather than move in bands, which the calculation assumes.", "The bands are r²SCAN's, corrected by a fit to HSE06's own levels at 38 k-points. Near the edges the fit misses a point that is left out of it by about 2 meV, on average.", "The bands have a gap of 4.90 eV, against a gap of 3.71 eV in r²SCAN with spin–orbit coupling.", "Within 0.3 eV of their bottom, the conduction bands have minima at Γ (one valley, shared by 2 bands).", "The sums count the calculated bands' states within 1.2 eV of the band edges, with BoltzTraP2's limit on the Fermi function's argument (fd._FD_XMAX) set to 60. For the second set, our script finds the mean squared velocity at each energy in bins of 0.005 meV, on up to eight randomly shifted k-meshes.", "BoltzTraP2 interpolated the bands from 660 k-points that symmetry leaves distinct, and misses further points near the edges by about 1 meV. The crystal's lattice planes lie up to 9.4 Å apart, so each k-point near a band edge was put on a line of 16 across the zone, at right angles to those planes. As a check, the sums were repeated with lines of half as many, and with a Fourier series that is smoother from one line to the next, each time with other random shifts. That changes the given tables of Seebeck coefficients and conductivities by 2% or less, with a coefficient's size taken as at least 86 μV/K and at most 500. The values along an axis are null wherever it conducts under 2% as well as the best, since the fit's errors of a few meV can exceed the bands' own dispersion along it.", "The values without an axis are for grains of all orientations side by side. In so low a symmetry the axes are the conductivity's principal ones, which are found anew at each doping and temperature. It can conduct under 5% as well along the third as it does at best, so the coefficient there is of little use."]}, "run_times": {"this_property": ["r²SCAN+SOC single point with band energies, 3 runs (27 atoms, 24 k-points): from 25 s (bands at 8 k-points) to 72 s (bands at 50 k-points) on 16 vCPUs (AMD EPYC), summing to 2.7 min.", "Gaussian-process model of a hybrid's correction to the bands, 3 runs: 1 to 2 s each on 4 vCPUs (AMD EPYC), summing to 5 s.", "HSE06+SOC single point with band energies, 4 runs (27 atoms, 12 k-points, light settings): from 88 s (bands at 6 k-points) to 1.8 min (bands at 9 k-points) on 32 vCPUs (AMD EPYC), summing to 6.7 min.", "r²SCAN+SOC single point with band energies, 7 runs (27 atoms, 24 k-points): from 80 s (bands at 83 k-points) to 5.9 min (bands at 82 k-points) on 16 vCPUs (Intel Xeon), summing to 23 min.", "BoltzTraP2, band interpolation and Boltzmann transport, 3 runs (27 atoms, 18 bands): from 28 s to 28 s (both of those: 660 irreducible k-points) on 4 vCPUs (AMD EPYC), summing to 84 s.", "BoltzTraP2, band interpolation and search for valleys (27 atoms, 18 bands, 88 irreducible k-points): 3 s on 4 vCPUs (AMD EPYC).", "Together these used 10 vCPU-hours."]}}